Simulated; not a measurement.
{"material": "amorphous SiO₂/largely crystalline HfO₂ with an oxide layer of 50% Ba and 50% Po", "family": "dipole layers between amorphous silica and largely crystalline hafnia", "design": {"dopant": "Ba", "codopant": "Po", "share": 50}, "added_cations_1e14_per_cm2": {"Ba": 3.63, "Po": 3.63}, "method": "Learned potentials made this structure. NEP89 quenched the two films, and PET-MAD relaxed them, and then, with every mass set to 25 u, melted the middle of the stack at 5000 K, held it at 3200 K for 4.5 ps, cooled it to 1400 K in 9 ps and then to 100 K, and relaxed it. r²SCAN at 500 eV (PAW, Γ point, dipole correction) then relaxed it for up to 12 steps, towards 0.12 eV/Å. Atoms tagged 0 stayed where the potentials put them, and those tagged 2 moved as one body. The undoped stacks' and crystalline oxides' values were calculated beforehand in the DFT code, with the same PAW files. A threshold shift is the vacuum step of a blank, which is the same stack with a layer of HfO₂, less this stack's.", "check_against_measurements": "This method missed its check: for six elements, differences between mean shifts were 0.32 V off, where 0.25 was allowed and predicting no change gives 0.44. That supports a large change's direction, and not its size. The other quantities are unchecked. No measured shift was compared for Ba. No measured shift was compared for Po.", "limits": "There is no silicon channel, gate metal or fixed charge, and the layer was put at the interface by hand. The potentials have no explicit long-range electrostatics. PET-MAD's energies favour large dipoles more than r²SCAN's do, so it probably exaggerates differences between layers. The slab's free faces can set its gap. The melt's height is fixed by an assumed volume for each oxide, which the added thickness mostly repeats.", "note": "This is one small glass. Its step scatters from glass to glass by 0.6 to 1.2 V, depending on the layer, so only the mean of many is a prediction. A state's shares are as the DFT code divides it among the atoms, and another division would give other shares.", "zero_of_the_shifts": "The blank only adds HfO₂ to HfO₂, which should shift nothing, yet its vacuum step lies 0.26 ± 0.05 V from that of the stack with no layer, for an unknown cause. So the zero of these shifts is unsure by about that much, and those from the blank were mostly more negative than the measured ones.", "threshold_shift_of_all_cells_V": {"mean": -1.152, "standard_error": 0.073, "cells": 127, "mean_from_the_stack_with_no_layer": -0.888}, "r2SCAN": {"vacuum_step_hafnia_less_silica_eV": 0.195, "slab_gap_eV": 2.901, "highest_filled_state_shares": {"O": 0.94, "Si": 0.0, "Hf": 0.05, "Ba": 0.0, "Po": 0.01}, "lowest_empty_state_shares": {"O": 0.47, "Si": 0.02, "Hf": 0.03, "Ba": 0.06, "Po": 0.42}, "threshold_shift_V": -2.049, "largest_force_left_eV_per_angstrom": 0.104, "dopants": {"Ba": {"effective_coordination_number": 5.68, "oxygen_bond_angstrom": 2.697, "share_of_its_oxygens_on_Si": 0.61, "share_of_its_oxygens_on_Hf": 0.3}, "Po": {"effective_coordination_number": 3.4, "oxygen_bond_angstrom": 2.07, "share_of_its_oxygens_on_Si": 0.21, "share_of_its_oxygens_on_Hf": 0.64}}, "Si_O_Si_bridges": 43, "oxygens_on_one_Si": 10, "O_O_bonds": 0}, "structure_from_the_learned_potentials": {"cell_angstrom": [10.5, 10.5, 30.0], "elements": "O O O O O O O O O O Si O O Si O Si O Si Si Si O O Si O Si Si O O O O O O O O O Si Si Si Si O O O O Si Si Si Si O O O O O O Si O Si Si Si O Si Si O O O Si O O O O O O O Hf O O Hf O O O Hf Hf O Hf O Hf Hf Hf Hf O Hf O O Hf O O O Hf Hf Hf O O O O O O O O O O O O Hf Hf O Hf Hf O O O Hf O O Hf O O O O O Hf O O O O O O Hf O O Hf O O O O Hf Ba Po Po Ba O O O Po O O O O Po O O Ba O Ba O O", "tags": "00000010100110011001011100111000000101111111001101010010101110101011111111121122221111221121212211222221111222121122121111112121212212212211222211111111111111111111", "positions_angstrom": [[5.554, 1.892, 6.385], [6.562, 4.452, 5.876], [10.26, 9.547, 7.822], [0.335, 1.472, 8.941], [4.855, 10.169, 7.749], [3.696, 0.195, 5.408], [8.949, 2.272, 11.474], [0.95, 10.071, 5.495], [1.335, 1.558, 12.273], [6.982, 8.707, 7.85], [5.445, 3.518, 6.679], [5.668, 8.845, 15.515], [6.731, 1.264, 10.418], [2.313, 3.588, 6.312], [0.058, 5.784, 8.088], [3.45, 7.186, 9.612], [2.16, 5.835, 12.584], [0.138, 5.9, 6.473], [1.889, 1.726, 8.544], [1.222, 8.46, 11.059], [4.656, 7.613, 8.654], [2.264, 6.762, 8.603], [2.707, 6.208, 14.119], [7.981, 3.43, 9.392], [2.177, 0.62, 5.868], [10.296, 10.442, 9.15], [5.809, 3.125, 12.224], [1.346, 6.278, 14.948], [8.79, 0.548, 9.446], [8.821, 9.131, 5.791], [3.919, 3.954, 6.221], [5.776, 3.847, 8.269], [0.394, 7.495, 6.123], [2.238, 0.575, 7.477], [6.264, 9.827, 5.609], [6.781, 10.261, 11.135], [7.304, 8.705, 6.236], [5.419, 1.687, 12.915], [0.953, 6.135, 9.321], [8.524, 8.343, 16.959], [0.566, 9.794, 10.38], [6.427, 5.28, 10.484], [2.79, 8.323, 10.592], [2.61, 5.01, 11.272], [7.601, 5.665, 6.319], [6.919, 4.729, 9.073], [7.443, 1.885, 15.249], [8.06, 9.468, 11.628], [7.612, 5.646, 7.941], [3.766, 5.869, 10.509], [9.173, 5.46, 5.872], [7.918, 0.536, 15.962], [2.057, 3.175, 7.86], [10.387, 9.056, 6.279], [0.888, 8.517, 12.595], [5.102, 0.3, 6.265], [6.311, 4.676, 12.009], [5.566, 8.991, 8.615], [1.33, 4.88, 10.267], [2.675, 1.941, 11.54], [8.155, 1.952, 10.063], [7.103, 7.134, 5.782], [5.498, 5.711, 12.898], [1.957, 2.213, 5.446], [8.875, 3.291, 12.752], [1.336, 4.87, 5.962], [5.792, 9.372, 10.17], [7.865, 4.557, 12.504], [3.046, 3.54, 11.669], [0.345, 7.224, 10.371], [2.771, 1.592, 9.931], [6.086, 0.249, 12.568], [4.033, 5.438, 18.147], [6.917, 4.024, 19.644], [8.355, 1.853, 20.989], [1.315, 7.269, 23.059], [8.382, 2.255, 13.948], [5.066, 7.308, 20.95], [8.314, 5.903, 24.535], [10.065, 4.604, 24.164], [4.817, 2.02, 23.062], [4.817, 5.9, 24.531], [10.27, 5.642, 20.437], [8.326, 6.535, 20.793], [8.078, 3.226, 18.325], [6.724, 7.51, 16.83], [6.563, 9.853, 24.161], [6.568, 4.607, 24.162], [1.326, 4.529, 20.91], [8.237, 10.139, 17.907], [6.563, 8.38, 22.769], [5.885, 6.685, 18.642], [1.314, 2.018, 23.063], [1.059, 7.264, 20.849], [1.314, 8.709, 24.584], [8.313, 0.651, 24.539], [4.757, 8.402, 19.318], [9.888, 0.476, 20.351], [10.063, 9.854, 24.162], [3.066, 3.13, 22.778], [10.065, 3.13, 22.776], [8.312, 8.71, 24.581], [4.818, 3.46, 24.588], [4.993, 6.25, 16.385], [1.449, 1.901, 20.962], [4.99, 10.112, 20.398], [4.459, 4.831, 20.004], [4.811, 0.651, 24.534], [10.065, 8.38, 22.772], [3.065, 8.381, 22.772], [6.786, 1.434, 18.5], [8.314, 7.268, 23.057], [2.965, 3.591, 20.524], [8.054, 10.059, 20.008], [4.814, 7.268, 23.057], [3.066, 4.604, 24.164], [3.059, 1.995, 19.072], [1.316, 5.899, 24.532], [4.636, 3.759, 16.923], [6.535, 1.008, 20.442], [9.617, 4.194, 19.192], [0.162, 6.679, 18.55], [1.319, 8.414, 19.264], [1.228, 9.915, 20.657], [8.316, 3.461, 24.589], [7.084, 6.793, 14.782], [10.062, 5.851, 22.576], [1.92, 1.788, 16.493], [8.315, 2.018, 23.064], [4.678, 2.066, 20.999], [1.314, 3.458, 24.592], [3.057, 0.602, 22.578], [3.032, 9.621, 18.889], [3.065, 5.853, 22.578], [10.06, 0.602, 22.579], [3.003, 0.49, 20.463], [4.814, 8.708, 24.585], [6.562, 0.602, 22.578], [6.489, 5.784, 20.437], [6.222, 9.175, 18.022], [1.312, 0.65, 24.536], [6.566, 5.852, 22.574], [6.568, 3.131, 22.775], [3.063, 9.856, 24.162], [4.508, 0.971, 17.034], [9.889, 6.053, 16.775], [1.086, 2.744, 18.036], [1.62, 3.156, 14.428], [9.366, 1.486, 18.509], [3.686, 7.494, 14.065], [7.396, 3.112, 16.294], [5.511, 4.624, 15.301], [3.543, 4.841, 14.569], [3.863, 1.408, 12.58], [5.856, 1.864, 14.535], [10.204, 9.593, 18.698], [5.687, 7.935, 13.724], [2.354, 4.38, 18.446], [3.148, 7.199, 18.607], [9.854, 6.515, 13.1], [0.004, 4.045, 16.625], [9.914, 0.067, 12.964], [10.209, 4.013, 13.144], [7.98, 5.595, 17.292]]}, "structure_after_r2SCAN": {"cell_angstrom": [10.5, 10.5, 30.0], "elements": "O O O O O O O O O O Si O O Si O Si O Si Si Si O O Si O Si Si O O O O O O O O O Si Si Si Si O O O O Si Si Si Si O O O O O O Si O Si Si Si O Si Si O O O Si O O O O O O O Hf O O Hf O O O Hf Hf O Hf O Hf Hf Hf Hf O Hf O O Hf O O O Hf Hf Hf O O O O O O O O O O O O Hf Hf O Hf Hf O O O Hf O O Hf O O O O O Hf O O O O O O Hf O O Hf O O O O Hf Ba Po Po Ba O O O Po O O O O Po O O Ba O Ba O O", "tags": "00000010100110011001011100111000000101111111001101010010101110101011111111121122221111221121212211222221111222121122121111112121212212212211222211111111111111111111", "positions_angstrom": [[5.554, 1.892, 6.385], [6.562, 4.452, 5.876], [10.26, 9.547, 7.822], [0.335, 1.472, 8.941], [4.855, 10.169, 7.749], [3.696, 0.195, 5.408], [8.878, 2.269, 11.496], [0.95, 10.071, 5.495], [1.258, 1.568, 12.263], [6.982, 8.707, 7.85], [5.445, 3.518, 6.679], [5.565, 9.0, 15.407], [6.713, 1.254, 10.364], [2.313, 3.588, 6.312], [0.058, 5.784, 8.088], [3.446, 7.191, 9.613], [2.074, 5.905, 12.534], [0.138, 5.9, 6.473], [1.889, 1.726, 8.544], [1.221, 8.48, 11.058], [4.656, 7.613, 8.654], [2.257, 6.794, 8.594], [2.56, 6.346, 14.072], [7.979, 3.434, 9.392], [2.177, 0.62, 5.868], [10.296, 10.442, 9.15], [5.728, 3.136, 12.134], [1.177, 6.472, 14.854], [8.794, 0.547, 9.452], [8.821, 9.131, 5.791], [3.919, 3.954, 6.221], [5.776, 3.847, 8.269], [0.394, 7.495, 6.123], [2.238, 0.575, 7.477], [6.264, 9.827, 5.609], [6.75, 10.284, 11.133], [7.304, 8.705, 6.236], [5.347, 1.734, 12.888], [0.952, 6.159, 9.312], [8.355, 8.522, 16.89], [0.596, 9.808, 10.357], [6.415, 5.305, 10.463], [2.794, 8.326, 10.603], [2.559, 5.031, 11.271], [7.601, 5.665, 6.319], [6.919, 4.729, 9.073], [7.34, 2.019, 15.23], [8.012, 9.486, 11.674], [7.612, 5.646, 7.941], [3.735, 5.854, 10.49], [9.173, 5.46, 5.872], [7.815, 0.681, 15.948], [2.057, 3.175, 7.86], [10.387, 9.056, 6.279], [0.846, 8.557, 12.582], [5.102, 0.3, 6.265], [6.217, 4.701, 11.987], [5.566, 8.991, 8.615], [1.31, 4.886, 10.232], [2.606, 1.962, 11.55], [8.142, 1.949, 10.059], [7.103, 7.134, 5.782], [5.378, 5.727, 12.847], [1.957, 2.213, 5.446], [8.809, 3.343, 12.73], [1.336, 4.87, 5.962], [5.786, 9.363, 10.172], [7.758, 4.577, 12.521], [2.957, 3.564, 11.712], [0.343, 7.252, 10.354], [2.754, 1.617, 9.942], [6.025, 0.302, 12.535], [3.841, 5.632, 18.102], [6.703, 4.224, 19.6], [8.136, 2.102, 20.917], [1.073, 7.514, 23.007], [8.343, 2.345, 13.959], [4.846, 7.542, 20.886], [8.073, 6.148, 24.483], [9.823, 4.849, 24.112], [4.576, 2.265, 23.01], [4.576, 6.145, 24.479], [10.05, 5.881, 20.389], [8.094, 6.737, 20.71], [7.87, 3.411, 18.306], [6.573, 7.678, 16.785], [6.321, 10.098, 24.109], [6.326, 4.852, 24.11], [1.084, 4.74, 20.824], [8.064, 10.302, 17.888], [6.322, 8.625, 22.717], [5.69, 6.873, 18.593], [1.072, 2.263, 23.011], [0.818, 7.488, 20.795], [1.072, 8.954, 24.532], [8.071, 0.896, 24.486], [4.557, 8.603, 19.253], [9.684, 0.7, 20.333], [9.821, 10.099, 24.11], [2.824, 3.375, 22.725], [9.824, 3.375, 22.724], [8.07, 8.955, 24.529], [4.577, 3.705, 24.536], [4.856, 6.408, 16.318], [1.206, 2.124, 20.895], [4.784, 10.344, 20.288], [4.235, 5.048, 19.964], [4.57, 0.896, 24.482], [9.823, 8.625, 22.72], [2.823, 8.626, 22.72], [6.604, 1.617, 18.449], [8.073, 7.513, 23.004], [2.736, 3.806, 20.481], [7.844, 10.286, 19.983], [4.572, 7.514, 23.005], [2.824, 4.849, 24.112], [2.814, 2.18, 19.021], [1.074, 6.144, 24.48], [4.485, 3.891, 16.904], [6.316, 1.23, 20.405], [9.436, 4.471, 19.014], [-0.021, 6.889, 18.501], [1.104, 8.629, 19.21], [1.014, 10.129, 20.608], [8.074, 3.706, 24.536], [6.953, 6.904, 14.712], [9.82, 6.096, 22.524], [1.69, 1.914, 16.474], [8.073, 2.262, 23.011], [4.437, 2.288, 20.944], [1.073, 3.703, 24.539], [2.816, 0.847, 22.525], [2.82, 9.816, 18.846], [2.823, 6.098, 22.525], [9.819, 0.847, 22.526], [2.784, 0.695, 20.421], [4.573, 8.953, 24.533], [6.32, 0.847, 22.525], [6.257, 5.986, 20.404], [6.05, 9.344, 17.96], [1.07, 0.895, 24.484], [6.325, 6.097, 22.522], [6.326, 3.376, 22.722], [2.822, 10.1, 24.11], [4.285, 1.131, 17.052], [9.707, 6.155, 16.781], [0.879, 2.938, 17.988], [1.503, 3.26, 14.405], [9.212, 1.713, 18.477], [3.567, 7.612, 14.012], [7.257, 3.265, 16.244], [5.33, 4.754, 15.305], [3.374, 4.987, 14.587], [3.791, 1.428, 12.588], [5.783, 1.967, 14.491], [9.985, 9.788, 18.664], [5.561, 8.014, 13.686], [2.169, 4.574, 18.354], [2.964, 7.393, 18.51], [9.714, 6.599, 13.022], [-0.13, 4.195, 16.498], [9.871, 0.087, 13.057], [10.145, 4.106, 13.031], [7.77, 5.763, 17.2]]}, "run_times": ["melt and quench of 2 cells with the learned potential PET-MAD, 64 runs (164 atoms): 2,503 to 6,316 s each on 4 vCPUs (AMD EPYC, Intel Xeon).", "r²SCAN relaxation, 127 runs (164 atoms): 469 to 2,619 s each on 16 vCPUs (AMD EPYC, Intel Xeon).", "HSE06 single point, 4 runs (164 atoms): 750 to 1,124 s each on 16 vCPUs (AMD EPYC, Intel Xeon)."]}